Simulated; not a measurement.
{"formula": "C38H30CuN4O4", "space_group": "P-1", "property": "effective masses", "method": {"name": "r²SCAN+rVV10 without spin–orbit coupling or phonons, as the bare bands' conductivity masses, averaged over each edge's carriers at 300 K", "program": "The DFT code and BoltzTraP2 26.3.1"}, "notes": ["A carrier's mass is the harmonic mean over directions.", "The distance to the next band is the least at one k-point, among the states within 0.1 eV of the edge.", "A density-of-states mass is that of one band with both spins which would hold as many carriers.", "The moments are held in their order, which a real crystal may have lost at 300 K. Another order, even of nearly the same energy, can halve or double a heavy mass.", "Values are capped at 50 mₑ. A heavier mass is only rough, and the interpolation's noise can make it far too light.", "Coordinates of k are in the reciprocal axes of the conventional cell.", "The remaining notes are on the crystal's structure and ground state.", "r²SCAN binds monovalent Cu in oxides too weakly against divalent Cu and the metal, by about 0.1 eV for each Cu atom in our test against measurement. So it makes Cu₂O unstable against CuO and Cu, though the real one is stable.", "Without a U, the gap in r²SCAN+rVV10 of a compound with moments on an open d shell can be several times too narrow.", "r²SCAN+rVV10 can choose the wrong magnetic order, or give one to a crystal that really has none."], "caution": "Some of these results are doubtful; see the notes after them.", "structure": {"cell": {"a": 8.482, "b": 8.332, "c": 10.904, "alpha": 94.91, "beta": 68.8, "gamma": 83.28}, "sites": [["N", "2i", 0.1325, 0.0924, 0.0969], ["N", "2i", 0.3209, 0.7529, 0.8654], ["H", "2i", -0.0177, 0.6177, 0.6196], ["H", "2i", -0.0179, 0.3997, 0.1481], ["H", "2i", 0.1061, 0.6304, 0.0428], ["H", "2i", 0.1987, 0.3715, 0.5061], ["H", "2i", 0.2505, 0.0843, 0.2293], ["H", "2i", 0.2749, 0.2762, 0.6895], ["H", "2i", 0.2371, 0.6896, 0.6604], ["H", "2i", 0.3105, 0.4673, 0.2082], ["H", "2i", 0.3544, 0.963, 0.3335], ["H", "2i", 0.3054, 0.9555, 0.8038], ["H", "2i", 0.3599, 0.3098, 0.2943], ["H", "2i", 0.3896, 0.5123, 0.3335], ["H", "2i", 0.4197, 0.8625, 0.5148], ["H", "2i", 0.4171, 0.6876, 0.1671], ["H", "2i", 0.4594, 0.0847, 0.9391], ["Cu", "1a", 0, 0, 0], ["C", "2i", 0.023, 0.7489, 0.4524], ["C", "2i", 0.0667, 0.14, 0.7557], ["C", "2i", 0.0649, 0.6926, 0.5568], ["C", "2i", 0.0779, 0.9084, 0.2641], ["C", "2i", 0.1223, 0.2941, 0.5703], ["C", "2i", 0.1144, 0.3821, 0.0794], ["C", "2i", 0.126, 0.8501, 0.3688], ["C", "2i", 0.165, 0.2426, 0.6707], ["C", "2i", 0.1606, 0.0309, 0.1941], ["C", "2i", 0.1836, 0.511, 0.0194], ["C", "2i", 0.2062, 0.7317, 0.5792], ["C", "2i", 0.2123, 0.227, 0.0486], ["C", "2i", 0.2701, 0.8881, 0.3946], ["C", "2i", 0.3088, 0.8304, 0.497], ["C", "2i", 0.3512, 0.4877, 0.9247], ["C", "2i", 0.383, 0.2049, 0.9628], ["C", "2i", 0.399, 0.4191, 0.2528], ["C", "2i", 0.4215, 0.6169, 0.8472], ["C", "2i", 0.4509, 0.3338, 0.9014], ["O", "2i", 0.1202, 0.094, 0.847], ["O", "2i", 0.3997, 0.8645, 0.7846]], "relaxed_in": "r²SCAN+rVV10", "starting_structure": "a measured one from the Crystallography Open Database"}, "values": {"electron_mass_mₑ": "over 50", "electron_masses_by_direction_mₑ": {"at 8° from b": 39, "at 12° from c": "over 50", "at 5° from the normal to the bc plane": "over 50"}, "electron_density_of_states_mass_mₑ": 8.5, "effective_density_of_conduction_states_at_300_K_per_cm3": 6.2e+20, "conduction_bottom_at": "zone-boundary point k = (0, 0, 0.5)", "distance_to_the_next_conduction_band_of_its_spin_eV": 0.38, "distance_to_the_conduction_bottom_of_the_other_spin_eV": 0.37, "hole_mass_mₑ": 24, "hole_masses_by_direction_mₑ": {"at 2° from [110]": 8.4, "at 4° from [1−10]": "over 50", "at 3° from the normal to the ab plane": "over 50"}, "hole_density_of_states_mass_mₑ": 9.1, "effective_density_of_valence_states_at_300_K_per_cm3": 6.9e+20, "valence_top_at": "zone-boundary point k = (0, 0.5, 0)", "distance_to_the_next_valence_band_of_its_spin_eV": 0.26, "distance_to_the_valence_top_of_the_other_spin_eV": 0.21}, "ground_state": {"method": "r²SCAN+rVV10", "program": "dft", "energy_above_hull_meV_per_atom": 234, "magnetic_order": "ferromagnetic", "kind_of_order_is_decided_in_this_method": false}, "notes_on_the_results": {"notes": ["Electrons, whose edge lies at the zone-boundary point k = (0, 0, 0.5): 39.4 mₑ at 8° from b, 57 at 12° from c and 620 at 5° from the normal to the bc plane, with a harmonic mean of 67. Their density-of-states mass, that of one band with both spins which would hold as many carriers as all their valleys do, is 8.51 mₑ. At the edge's own wavevector, the next band of its spin lies 0.54 eV higher. Among the states within 0.1 eV of the edge, that vertical distance falls to about 0.38 eV. The other spin's edge lies about 0.37 eV higher.", "Holes, whose edge lies at the zone-boundary point k = (0, 0.5, 0): 8.43 mₑ at 2° from [110], 200 at 4° from [1−10] and 1600 at 3° from the normal to the ab plane, with a harmonic mean of 24.2. Their density-of-states mass, that of one band with both spins which would hold as many carriers as all their valleys do, is 9.13 mₑ. At the edge's own wavevector, the next band of its spin lies 0.45 eV lower. Among the states within 0.1 eV of the edge, that vertical distance falls to about 0.26 eV. The other spin's edge lies about 0.21 eV lower.", "HSE06 puts the conduction bottom at Γ, so the electrons' masses may differ from these.", "HSE06 puts the valence top at zone-boundary point k = (0, 0.5, −0.5), so the holes' masses may differ from these.", "The gap of these bands, 1.53 eV, is well under HSE06's, 2.79, but HSE06 can overstate the gaps of such compounds, so either may be the nearer.", "The remaining notes are on the crystal's structure and ground state.", "Its volume ends 5% smaller than in the measured structure from which it began. The calculation leaves out thermal and zero-point expansion.", "The magnetic order is undecided, since the lowest states are too close to rank with confidence. The spins lie 8.3 Å or more apart and hardly couple, so they would be paramagnetic at all but the lowest temperatures."], "on_the_method": {"known_error": "We have no test on magnets or on crystals of molecules or on bands as narrow as its electrons' and holes', whose masses depend strongly on the functional, and whose real carriers often hop as small polarons."}}, "run_times": {"this_property": ["r²SCAN+rVV10 single point with band energies, 5 runs (77 atoms, 72 k-points, spin-polarised): from 67 s (bands at 1 k-point) to 4.5 min (bands at 262 k-points) on 16 vCPUs, summing to 14 min.", "BoltzTraP2, band interpolation and Boltzmann transport (77 atoms, 8 bands, 264 irreducible k-points): 3 s on 4 vCPUs (Intel Xeon).", "Together these used 3.7 vCPU-hours."]}}